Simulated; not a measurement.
{"formula": "Mn2P", "space_group": "P-62m", "property": "shifts of the vibrations at Γ with pressure", "method": {"name": "harmonic modes at Γ, from force constants by displacements in r²SCAN, in cells with 2% less and more volume, with the shape and atoms relaxed, in the same magnetic order", "program": "The DFT code, with our own scripts for the modes and their slopes", "known_error": "In our only test on a metal, Sb, the slope was nearly twice the measured one, while in 14 insulators without moments, half of 62 measured slopes, all under 10 cm⁻¹ per GPa, were met within 0.4."}, "notes": ["A Grüneisen parameter is −d ln ν/d ln V, and a slope is that times the frequency over the bulk modulus, both at zero pressure and 0 K.", "In our tests, two codes' Grüneisen parameters differed by up to 0.15 for lines above 170 cm⁻¹, and mostly by up to 0.4 for those from 90 to 150, and none under 90 was compared. For a line near 90 cm⁻¹ that pressure softens fast, they were −5.9 and −4.4.", "In our tests on 20 non-magnetic metals in r²SCAN, 1.5 times the k-points along each axis changed the highest line's Grüneisen parameter by 3% or less in 18, and by 10 and 14% in the other two.", "The magnetic order lowers the symmetry, and so splits some lines. Their means are given.", "The k-points can move a metal's low modes far: in our tests a denser mesh raised one by half in one metal, and made a large imaginary one real in another.", "The remaining notes are on the crystal's structure and ground state.", "A real form can lie above another if it is made at high pressure or temperature. DFT can also misrank two forms, as r²SCAN puts rutile above anatase, and hcp Co above bcc.", "r²SCAN can give a metal moments that are too large, or that the real one lacks, and can choose the wrong order.", "r²SCAN's large moments on Mn made several metals' volumes over 5% too large in our tests."], "caution": "Some of these results are doubtful; see the notes after them.", "values": {"highest_mode_slope_cm-1_per_GPa": 6.1, "highest_mode_gruneisen_parameter": 1.51, "least_gruneisen_parameter_of_modes_from_50_cm-1": 0.25, "modes": [{"frequency_cm-1": 148, "symmetry": "A2′", "allowed_in": "neither Raman nor infrared", "gruneisen_parameter": 0.3, "slope_cm-1_per_GPa": 0.5, "kinetic_energy_and_motion": "Mn 100%"}, {"frequency_cm-1": 156, "symmetry": "E′", "allowed_in": "Raman and infrared", "gruneisen_parameter": 1.4, "slope_cm-1_per_GPa": 2.0, "kinetic_energy_and_motion": "Mn 94%"}, {"frequency_cm-1": 190, "symmetry": "A1′", "allowed_in": "Raman", "gruneisen_parameter": 1.22, "slope_cm-1_per_GPa": 2.2, "kinetic_energy_and_motion": "Mn 100%"}, {"frequency_cm-1": 192, "symmetry": "E″", "allowed_in": "Raman", "gruneisen_parameter": 1.75, "slope_cm-1_per_GPa": 3.2, "kinetic_energy_and_motion": "Mn 100%"}, {"frequency_cm-1": 194, "symmetry": "A2″", "allowed_in": "infrared", "gruneisen_parameter": 1.18, "slope_cm-1_per_GPa": 2.2, "kinetic_energy_and_motion": "Mn 74%, P 26%"}, {"frequency_cm-1": 210, "symmetry": "E′", "allowed_in": "Raman and infrared", "gruneisen_parameter": 0.25, "slope_cm-1_per_GPa": 0.5, "kinetic_energy_and_motion": "Mn 68%, P 32%"}, {"frequency_cm-1": 221, "symmetry": "E″", "allowed_in": "Raman", "gruneisen_parameter": 1.73, "slope_cm-1_per_GPa": 3.6, "kinetic_energy_and_motion": "Mn 100%"}, {"frequency_cm-1": 233, "symmetry": "E′", "allowed_in": "Raman and infrared", "gruneisen_parameter": 1.51, "slope_cm-1_per_GPa": 3.3, "kinetic_energy_and_motion": "Mn 89%"}, {"frequency_cm-1": 252, "symmetry": "A2′", "allowed_in": "neither Raman nor infrared", "gruneisen_parameter": 1.52, "slope_cm-1_per_GPa": 3.6, "kinetic_energy_and_motion": "Mn 100%"}, {"frequency_cm-1": 253, "symmetry": "A1″", "allowed_in": "neither Raman nor infrared", "gruneisen_parameter": 1.54, "slope_cm-1_per_GPa": 3.7, "kinetic_energy_and_motion": "P 100%; stretches Mn–P"}, {"frequency_cm-1": 297, "symmetry": "A1′", "allowed_in": "Raman", "gruneisen_parameter": 1.71, "slope_cm-1_per_GPa": 4.8, "kinetic_energy_and_motion": "Mn 100%"}, {"frequency_cm-1": 297, "symmetry": "A2″", "allowed_in": "infrared", "gruneisen_parameter": 1.52, "slope_cm-1_per_GPa": 4.3, "kinetic_energy_and_motion": "P 71%, Mn 29%; stretches Mn–P"}, {"frequency_cm-1": 317, "symmetry": "E′", "allowed_in": "Raman and infrared", "gruneisen_parameter": 1.2, "slope_cm-1_per_GPa": 3.6, "kinetic_energy_and_motion": "P 88%; stretches Mn–P"}, {"frequency_cm-1": 362, "symmetry": "E′", "allowed_in": "Raman and infrared", "gruneisen_parameter": 1.65, "slope_cm-1_per_GPa": 5.7, "kinetic_energy_and_motion": "P 75%, Mn 25%; stretches Mn–P"}, {"frequency_cm-1": 371, "symmetry": "E′", "allowed_in": "Raman and infrared", "gruneisen_parameter": 1.54, "slope_cm-1_per_GPa": 5.4, "kinetic_energy_and_motion": "P 66%, Mn 34%; stretches Mn–P"}, {"frequency_cm-1": 429, "symmetry": "A2″", "allowed_in": "infrared", "gruneisen_parameter": 1.51, "slope_cm-1_per_GPa": 6.1, "kinetic_energy_and_motion": "P 81%, Mn 19%; stretches Mn–P"}], "bulk_modulus_GPa": 105, "percent_change_of_axes_for_1_percent_of_volume": {"a": 0.28, "c": 0.44}}, "structure": {"cell": {"a": 6.163, "c": 3.405}, "sites": [["Mn", "3f", 0.4068, 0, 0], ["Mn", "3g", 0.7437, 0, 0.5], ["P", "1a", 0, 0, 0], ["P", "2d", "1/3", "2/3", 0.5]], "relaxed_in": "r²SCAN", "starting_structure": "a measured one from the Crystallography Open Database"}, "ground_state": {"method": "r²SCAN", "program": "dft", "energy_above_hull_meV_per_atom": 13, "magnetic_order": "ferrimagnetic", "kind_of_order_is_decided_in_this_method": false}, "notes_on_the_results": {"notes": ["In frozen waves, with the same functional and other k-points, the mode nearest to the one at 317 cm⁻¹ lies at 330, so that frequency is doubtful.", "If it's really a metal, free electrons largely hide the infrared lines.", "A separate calculation of its harmonic spectrum, by frozen waves, found no imaginary mode at its own wavevectors.", "The remaining notes are on the crystal's structure and ground state.", "The crystal lies 13 meV per atom above another structure of this formula, one built by analogy with a form of V₂P, in space group Pnma.", "The magnetic order is undecided, since the lowest states are too close to rank with confidence.", "A non-collinear magnetic order, of which none was calculated, is likely to be lower.", "In its magnetic order, a distortion shifts atoms by up to 0.10 Å, which is averaged out in the structure that is given."]}, "run_times": {"this_property": ["r²SCAN relaxation in a fixed cell, 8 runs (9 atoms, 792 k-points, spin-polarised): from 25 s (2 steps) to 55 s (4 steps) on 16 vCPUs (AMD EPYC), summing to 5.5 min.", "r²SCAN finite-difference Γ-point phonons with their ground state, 3 runs (9 atoms, 792 k-points, spin-polarised): 15 to 18 min each on 16 vCPUs (AMD EPYC), summing to 51 min.", "Together these used 15 vCPU-hours."]}}